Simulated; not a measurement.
{"formula": "BaCuVTe3", "space_group": "Cmcm", "property": "magnetic ground state among collinear orders", "method": {"name": "r²SCAN+rVV10", "program": "dft", "known_error": "On metals of V to Ni other than oxides and halides in our tests, it told rightly whether a magnet has a net moment or is an antiferromagnet in 82 of 96, made strong magnets' net moments 14% too large on average, and gave moments to 13 of 22 that have no magnetic order. Its competing phases and elements may have used any of our builds. Put on one zero, their energies agreed within 0.13 meV per atom in nine of ten, but about one magnetic run in fifty ended in another state."}, "notes": ["The moments are spins alone, and a site's is that within a sphere whose radius is about 0.4 of its atom's shortest bond.", "A label such as Te1 counts that element's sites, in the structure's order.", "The values with spin–orbit coupling rest on a further run, with no atom moved and the spins started along c. All the others leave it out.", "The polarisation is averaged over about 0.1 eV.", "Moments that are too large can reverse the polarisation's sign, as they do in iron.", "In our tests, without rVV10, r²SCAN made most magnetic metals' net moments too large, a few by over half. A weak moment can be several times too large, and even a large one may not be real."], "caution": "Some of these results are doubtful; see the notes after them.", "values": {"magnetic_order": "ferromagnetic", "kind_of_order_is_decided_in_this_method": false, "net_moment_μB_per_formula_unit": 2.07, "magnetisation_T": 0.15, "site_moments_μB": {"Cu": -0.07, "V": 2.26, "Te1": -0.09, "Te2": -0.06}, "spin_polarisation_at_fermi_level_percent": 78, "with_spin_orbit": {"sizes_of_spin_moments_μB": {"V": 2.33}, "net_spin_moment_μB_per_formula_unit": 2.16}, "without_it_on_the_same_k_points": {"sizes_of_spin_moments_μB": {"V": 2.27}, "net_spin_moment_μB_per_formula_unit": 2.07}, "list_of_orders": [{"order": "parallel spins", "energy_meV_per_magnetic_atom": 0}, {"order": "spins opposed in none of the V–V pairs at 4.24 Å, none at 5.33 Å and all at 7.61 Å", "energy_meV_per_magnetic_atom": 2.3}, {"order": "spins opposed in none of the V–V pairs at 4.24 Å, half at 5.33 Å and all at 7.61 Å", "energy_meV_per_magnetic_atom": 26}, {"order": "spins opposed in none of the V–V pairs at 4.24 Å, half at 5.33 Å and none at 7.61 Å", "energy_meV_per_magnetic_atom": 26}, {"order": "spins opposed in all of the V–V pairs at 4.24 Å, all at 5.33 Å and half at 7.61 Å", "energy_meV_per_magnetic_atom": 37}]}, "structure": {"cell": {"a": 4.237, "b": 14.623, "c": 10.658}, "sites": [["Ba", "4c", 0, 0.2422, 0.25], ["Cu", "4c", 0, 0.5342, 0.25], ["V", "4a", 0, 0, 0], ["Te", "4c", 0, 0.933, 0.25], ["Te", "8f", 0, 0.3732, 0.545]], "relaxed_in": "r²SCAN+rVV10", "starting_structure": "a calculated one from the Open Quantum Materials Database"}, "ground_state": {"method": "r²SCAN+rVV10", "program": "dft", "energy_above_hull_meV_per_atom": 54}, "notes_on_the_results": {"notes": ["By their coarse meshes of k-points, the list's energies can be several meV off.", "The magnetic order is undecided, since the lowest states are too close to rank with confidence. One of them has opposed spins and no net moment, and the values are for another.", "This is the lowest state found from ten collinear starts. The list's distances and energies, per V, are from rougher runs with fewer k-points, on the structure relaxed from parallel spins. With the full k-points, and relaxed only where that promised a gain, the best other state lies 3.3 meV per V higher. The list leaves out further states, from +39 up.", "It isn't a half-metal: the minority spin has a gap of 0.80 eV, but the Fermi level lies 0.27 eV below it."]}}